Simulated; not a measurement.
{"formula": "InGa3P4", "space_group": "P-43m", "property": "phonon-limited carrier mobility", "of": {"carriers": "electrons"}, "method": {"name": "Iterated Boltzmann equation with all phonons and electron–phonon matrix elements in PBEsol at the structure given, dipoles and quadrupoles included, on bands that our own script fitted to HSE06's, without spin–orbit coupling", "program": "ABINIT 10.8.3, and our DFT code for HSE06's bands", "known_error": "It leaves out defects, dopants and two-phonon scattering, and in our tests on ten mobilities it gave 0.7 to 3.2 times the measured value, and typically 1.7 times."}, "notes": ["The mobility is the ordered model's. Order can split the bands' edges, and scattering by disorder is left out, so the disordered alloy's may be several times lower.", "The remaining notes are on the crystal's structure and ground state.", "The gap in r²SCAN is typically 20 to 30% too narrow, by our tests."], "values": {"drift_mobility_300K_cm2_per_V_s": 1800, "weighted_mobility_300K_cm2_per_V_s": 110, "diffusion_coefficient_300K_cm2_per_s": 47, "momentum_relaxation_time_300K_fs": 190, "acoustic_branches_share_of_resistance_to_nearest_5_percent": 5, "conductivity_mass_300K_in_electron_masses": 0.19, "density_of_states_mass_of_all_valleys_300K_in_electron_masses": 0.16, "effective_density_of_states_300K_1e19_per_cm3": 0.16, "modelled_seebeck_coefficient_at_1e18_per_cm3_300K_microvolt_per_K": -210, "modelled_highest_power_factor_300K_microwatt_per_cm_K2": 12, "electronic_permittivity": 9.2, "static_permittivity": 11.5, "highest_phonon_energy_meV": 47}, "structure": {"cell": {"a": 5.566}, "sites": [["In", "1a", 0, 0, 0], ["Ga", "3c", 0, 0.5, 0.5], ["P", "4e", 0.2602, 0.2602, 0.2602]], "relaxed_in": "r²SCAN", "starting_structure": "an ordered model of a disordered alloy, made by putting other elements into a structure from the Materials Project or the Crystallography Open Database and relaxing it with the learned potential PET-OMat"}, "ground_state": {"method": "r²SCAN", "program": "our DFT code", "energy_above_hull_meV_per_atom": 25, "magnetic_order": "none"}, "notes_on_the_results": {"notes": ["The electrons lie in one valley at Γ. The band's next minimum is 0.18 eV further from the gap, in one valley at R.", "The permittivities are PBEsol's, with its gap widened by 0.92 eV, as much as HSE06 widens it between PBEsol's edges. 1/ε∞ − 1/ε₀, together with the polar phonons' energy, sets how strongly those of long wavelength scatter. At shorter wavelengths the scattering keeps more of PBEsol's own screening.", "The Seebeck coefficient and the power factor are from a model with these carriers alone, in which the conductivity is a power of the energy, fitted to the Boltzmann equation's solution. The power factor is the highest within the doping that the model covers, at about 2 × 10¹⁸ per cm³. The model leaves out scattering by dopants, screening by their carriers, and phonon drag. In our tests on 19 samples of seven crystals, within the doping that it covers, the model gave 0.3 to 1.4 times the measured Seebeck coefficients, and typically 0.8 times. It gave 1.2 to 6 times four measured power factors.", "With PBEsol's own bands (conductivity mass 0.13 mₑ) and electronic permittivity (11.0), the mobility would be about 2.4 times as high. With a third as many wavevectors for the carriers, the mobility changes by under 2%."]}, "run_times": {"this_property": ["ABINIT, PBEsol search for band valleys with its ground state (8 atoms): 5.9 min on 32 vCPUs (Intel Xeon).", "ABINIT, PBEsol DFPT electron–phonon coupling with its ground state and iterative Boltzmann mobilities (8 atoms, 3×3×3 q-mesh, k-meshes up to 76×76×76 near the band edge): 47 min on 60 vCPUs (AMD EPYC)."]}}